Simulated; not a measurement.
{"material": "amorphous Al₂₉Hf₂₇Sr₂₇Si₁₇ oxynitride with 19% N", "family": "amorphous high-κ oxides", "design": {"base": "Hf", "second": "Al", "second_percent": 29, "third": "Sr", "third_percent": 27, "fourth": "Si", "fourth_percent": 17, "nitrogen": 19}, "nominal_atomic_percent": {"Al": 11.85, "Hf": 11.03, "N": 11.24, "O": 47.9, "Si": 6.95, "Sr": 11.03}, "method": "One cell of this glass, which learned potentials quenched from the melt and DFT then relaxed. One cell's values scatter about the glass's. Springs kept the hot anions from pairing. So fast a quench leaves more disorder than a real glass has, and the composition may really crystallise or unmix. VASP then calculated the cells in r²SCAN+rVV10 at one k-point, without spin. A cell counts as relaxed if no force is over 0.15 eV/Å. A learned potential proposes how the ions follow a strain or a field, and directions in which it slides are pinned. That can leave one cell's modulus a fifth too high. The moduli are Voigt's averages, an upper bound. Neighbours are counted within 1.32 times the cation's usual distance to its three nearest anions, and their means are over the cations. The mean bond length averages each kind of bond's median. The formation energy is from the elements' crystals and molecules, whose runs had their own cutoff and k-meshes, with no correction. The electrons' responses are plain r²SCAN's. The spectrum is of independent electrons on a finer mesh, with the empty bands raised by HSE06's shift. Tauc's line is fitted where α is 30,000 to 200,000 per cm, and no gap is given where it ends well below the cells' lowest transitions. The index is at 633 nm, from ε∞ in a finite field, with that spectrum's dispersion.", "check_against_measurements": {"summary": "Against measurements on dense films and bulk glasses of oxides and oxynitrides, this method's mean error, and its root-mean-square error in a change, were: density 1% low and 5% (45 cases); Young's modulus 18% low and 21% (29 cases); index 1% high and 3% (34 cases); dielectric constant κ 3% low and 37% (76 cases); Tauc gap 13% low and 23% (31 cases, and 1 with no value). Over amorphous materials of all sorts, they were 1% high and 2% for 50 bond lengths, and 1% high and 13% for 53 coordination numbers. No formation energy or thermal conductivity was compared.", "properties": {"density": {"bar": "met", "least_change_taken_as_resolved": "12%"}, "Young's modulus": {"bar": "missed, with an error in a change of 21% (23% among films), against a bar of 11% and 64% for predicting no change", "least_change_taken_as_resolved": "26%"}, "refractive index": {"bar": "missed, with an error in a change of 4.1% among films, against a bar of 3.5% and 19% for predicting no change", "least_change_taken_as_resolved": "7%"}, "dielectric constant κ": {"bar": "missed, with an error in a change of 37% (45% among films), against a bar of 15% and 90% for predicting no change", "least_change_taken_as_resolved": "57%"}, "Tauc gap": {"bar": "missed, with an error in a change of 23%, against a bar of 9% and 39% for predicting no change", "least_change_taken_as_resolved": "26%"}, "mean bond length": {"bar": "missed, with an error in a change of 2.7% among films, against a bar of 2% and 22% for predicting no change", "least_change_taken_as_resolved": "4%"}, "mean coordination number": {"bar": "missed, with an error in a change of 13% (15% among films), against a bar of 10% and 69% for predicting no change", "least_change_taken_as_resolved": "17%"}}}, "atoms_in_the_cell": {"Al": 11, "Hf": 11, "N": 11, "O": 47, "Si": 7, "Sr": 11}, "density_g_per_cm3": 5.456, "youngs_modulus_gpa": 117.299, "mean_coordination": 5.375, "mean_bond_length_angstrom": 2.15, "formation_energy_ev_per_atom": -2.965, "static_dielectric_constant": 12.455, "refractive_index": 1.903, "tauc_gap_ev": 4.174, "bulk_modulus_gpa": 104.208, "shear_modulus_gpa": 44.689, "electronic_dielectric_constant": 3.511, "hse06_gap_between_levels_at_gamma_ev": 3.594, "failures": [], "structure_from_the_learned_potential": {"cubic_cell_side_angstrom": 10.998, "positions_angstrom": {"Al": [[3.485, 9.056, 8.484], [0.174, 7.975, 1.658], [10.636, 9.674, 3.346], [5.526, 8.836, 2.101], [10.21, 8.346, 7.116], [10.228, 4.181, 8.697], [6.624, 9.348, 8.406], [10.894, 1.672, 7.951], [2.291, 6.968, 6.506], [7.122, 2.524, 5.285], [2.931, 6.986, 1.535]], "Hf": [[2.239, 4.081, 6.615], [5.01, 6.583, 4.821], [7.608, 3.513, 0.12], [5.821, 7.354, 10.504], [8.405, 5.363, 6.121], [5.226, 10.842, 6.068], [8.941, 6.613, 9.679], [10.781, 5.098, 0.67], [7.535, 1.666, 8.051], [10.864, 6.323, 4.317], [1.018, 7.699, 9.239]], "N": [[7.72, 0.878, 5.951], [3.497, 5.286, 1.513], [10.948, 9.886, 1.516], [3.692, 10.139, 4.478], [9.322, 4.94, 4.362], [10.037, 7.92, 3.297], [5.221, 1.216, 4.298], [1.232, 5.627, 5.762], [2.141, 8.092, 2.73], [1.992, 9.545, 9.478], [10.082, 8.189, 8.949]], "O": [[5.987, 3.875, 1.225], [7.34, 5.998, 10.901], [4.388, 7.982, 0.999], [6.306, 9.296, 6.681], [5.556, 1.431, 7.28], [2.836, 0.995, 2.677], [5.081, 9.021, 9.292], [7.722, 3.522, 6.651], [3.837, 5.561, 6.178], [0.927, 8.07, 7.056], [9.391, 9.773, 6.519], [1.039, 9.599, 4.529], [9.402, 10.75, 4.12], [6.959, 8.643, 1.116], [2.929, 7.35, 8.19], [2.101, 0.965, 10.575], [10.502, 1.1, 6.295], [3.2, 7.785, 5.214], [4.277, 3.398, 3.107], [10.565, 2.658, 3.106], [10.745, 0.411, 9.421], [1.634, 0.99, 8.008], [3.743, 10.372, 7.323], [7.422, 10.839, 8.906], [6.648, 2.92, 9.415], [5.066, 10.555, 2.135], [9.522, 7.111, 6.008], [8.285, 1.746, 0.657], [0.543, 3.413, 7.707], [9.019, 4.315, 1.766], [5.625, 3.556, 5.351], [0.998, 3.621, 0.468], [0.452, 5.589, 2.509], [9.862, 7.057, 0.536], [4.869, 5.971, 9.66], [7.926, 2.77, 3.717], [7.383, 7.926, 9.161], [0.304, 5.611, 9.499], [3.365, 3.69, 8.205], [9.078, 5.396, 8.019], [1.516, 7.164, 0.334], [5.643, 5.592, 3.217], [2.996, 2.75, 5.252], [9.333, 4.413, 10.298], [5.813, 8.181, 3.72], [6.68, 6.37, 5.885], [9.393, 2.475, 8.53]], "Si": [[1.368, 0.116, 9.398], [9.285, 3.608, 3.279], [4.129, 0.282, 3.314], [4.515, 2.741, 4.553], [9.26, 0.211, 5.725], [2.515, 8.899, 4.155], [4.859, 4.609, 2.145]], "Sr": [[9.066, 9.866, 10.587], [3.996, 1.529, 9.021], [1.829, 0.489, 5.677], [1.897, 3.51, 2.753], [7.932, 8.594, 4.94], [5.538, 4.644, 7.771], [7.963, 6.58, 2.218], [7.379, 0.727, 2.586], [2.527, 10.065, 1.013], [2.764, 4.907, 10.165], [10.864, 1.472, 0.888]]}}, "structure_relaxed_by_dft": {"cubic_cell_side_angstrom": 10.961, "positions_angstrom": {"Al": [[3.477, 9.018, 8.447], [0.175, 7.927, 1.653], [10.605, 9.657, 3.318], [5.511, 8.82, 2.081], [10.175, 8.316, 7.088], [10.179, 4.165, 8.678], [6.597, 9.296, 8.374], [10.86, 1.672, 7.931], [2.293, 6.927, 6.478], [7.06, 2.497, 5.257], [2.922, 6.953, 1.52]], "Hf": [[2.235, 4.056, 6.617], [4.99, 6.572, 4.796], [7.572, 3.501, 0.116], [5.797, 7.323, 10.474], [8.371, 5.328, 6.095], [5.226, 10.803, 6.033], [8.912, 6.584, 9.655], [10.727, 5.065, 0.682], [7.501, 1.67, 8.007], [10.835, 6.334, 4.317], [1.026, 7.669, 9.203]], "N": [[7.665, 0.84, 5.907], [3.483, 5.258, 1.479], [10.936, 9.845, 1.488], [3.691, 10.12, 4.433], [9.3, 4.938, 4.337], [9.983, 7.913, 3.278], [5.221, 1.247, 4.268], [1.217, 5.59, 5.745], [2.137, 8.03, 2.739], [1.994, 9.519, 9.444], [10.047, 8.163, 8.917]], "O": [[5.949, 3.787, 1.24], [7.303, 5.935, 10.879], [4.367, 7.962, 0.999], [6.278, 9.236, 6.654], [5.532, 1.461, 7.221], [2.834, 1.032, 2.646], [5.064, 8.968, 9.263], [7.704, 3.478, 6.622], [3.807, 5.549, 6.16], [0.926, 8.036, 7.014], [9.37, 9.738, 6.478], [1.044, 9.584, 4.5], [9.377, 10.739, 4.083], [6.938, 8.591, 1.094], [2.908, 7.307, 8.17], [2.126, 0.973, 10.549], [10.456, 1.116, 6.271], [3.206, 7.782, 5.216], [4.225, 3.435, 3.131], [10.528, 2.643, 3.119], [10.726, 0.432, 9.401], [1.644, 1.01, 7.975], [3.749, 10.328, 7.286], [7.375, 10.803, 8.858], [6.594, 2.895, 9.388], [5.059, 10.542, 2.099], [9.482, 7.074, 5.99], [8.26, 1.726, 0.639], [0.545, 3.414, 7.712], [8.982, 4.28, 1.759], [5.596, 3.585, 5.348], [0.992, 3.595, 0.5], [0.441, 5.597, 2.505], [9.83, 7.019, 0.547], [4.839, 5.939, 9.634], [7.88, 2.764, 3.704], [7.362, 7.882, 9.134], [0.282, 5.595, 9.481], [3.388, 3.653, 8.183], [9.022, 5.368, 7.997], [1.512, 7.154, 0.33], [5.632, 5.599, 3.175], [2.968, 2.731, 5.249], [9.29, 4.382, 10.266], [5.789, 8.173, 3.705], [6.661, 6.351, 5.845], [9.349, 2.467, 8.504]], "Si": [[1.391, 0.133, 9.362], [9.245, 3.595, 3.281], [4.124, 0.312, 3.286], [4.489, 2.753, 4.555], [9.225, 0.214, 5.69], [2.519, 8.873, 4.138], [4.842, 4.588, 2.131]], "Sr": [[9.025, 9.858, 10.55], [4.074, 1.541, 9.069], [1.829, 0.495, 5.663], [1.865, 3.522, 2.793], [7.905, 8.561, 4.918], [5.531, 4.637, 7.748], [7.942, 6.555, 2.226], [7.379, 0.71, 2.577], [2.532, 10.019, 1.002], [2.738, 4.843, 10.127], [10.843, 1.453, 0.909]]}}, "run_times": ["melt and quench on the learned potential PET-MAD-S 1.6 (with VASP's single points, to correct its pressure), 6 runs (98 to 103 atoms): 6,196 to 9,112 s each on 4 vCPUs (AMD EPYC).", "r²SCAN+rVV10 relaxation in VASP, 6 runs (98 to 103 atoms): 316 to 1,858 s each on 16 vCPUs (AMD EPYC, Intel Xeon).", "r²SCAN response to a field in VASP, 4 runs (98 to 103 atoms): 1,128 to 1,622 s each on 16 vCPUs (AMD EPYC, Intel Xeon).", "r²SCAN+rVV10 force constants in VASP, 4 runs (98 to 103 atoms): 530 to 865 s each on 16 vCPUs (AMD EPYC, Intel Xeon).", "r²SCAN+rVV10 elastic constants in VASP, 6 runs (98 to 103 atoms): 938 to 2,580 s each on 16 vCPUs (AMD EPYC, Intel Xeon).", "HSE06 levels in VASP, 4 runs (98 to 103 atoms): 199 to 314 s each on 16 vCPUs (AMD EPYC, Intel Xeon).", "r²SCAN optical spectrum in VASP, 4 runs (98 to 103 atoms): 519 to 865 s each on 16 vCPUs (AMD EPYC, Intel Xeon)."]}